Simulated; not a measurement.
{"material": "amorphous SiO₂/largely crystalline HfO₂ with an oxide layer of Ti, at 10.9×10¹⁴ cations/cm²", "family": "thinner and thicker dipole layers between amorphous silica and largely crystalline hafnia", "design": {"dopant": "Ti", "codopant": null, "share": 50, "cations": 12}, "added_cations_1e14_per_cm2": {"Ti": 10.88}, "method": "Learned potentials made this structure. NEP89 quenched the two films, and PET-MAD relaxed them, and then, with every mass set to 25 u, melted the middle of the stack at 5000 K, held it at 3200 K for 4.5 ps, cooled it to 1400 K in 9 ps and then to 100 K, and relaxed it. r²SCAN at 500 eV (PAW, Γ point, dipole correction) then relaxed it for up to 12 steps, towards 0.12 eV/Å. Atoms tagged 0 stayed where the potentials put them, and those tagged 2 moved as one body. The undoped stacks' and crystalline oxides' values were calculated beforehand in the DFT code, with the same PAW files. A threshold shift is the vacuum step of a blank, which is the same stack with a layer of HfO₂, less this stack's. The blank's layer has as many cations as this one. What HSE06 adds to the blank is taken from a blank with eight. No cell was tested for whether bonds still join the silica to the hafnia.", "check_against_measurements": "At this dose the method failed its check. With La, Al and Y, mean shifts from the blank were 0.37 V off, where predicting no shift gives 0.29, though the three came out in the measured order. From the stack with no layer, which wasn't the check's zero, they were 0.20 V off. The measured values were interpolated or scaled from other doses, and the other elements and quantities are unchecked at this one. Measured with Ti alone, in other stacks: about +0.25 V for 1 nm of its oxide (Maeng et al., Applied Physics Letters 96, 082905, 2010).", "limits": "There is no silicon channel, gate metal or fixed charge, and the layer was put at the interface by hand. The potentials have no explicit long-range electrostatics. PET-MAD's energies favour large dipoles more than r²SCAN's do, so it probably exaggerates differences between layers. The slab's free faces can set its gap. The melt's height is fixed by an assumed volume for each oxide, which the added thickness mostly repeats.", "note": "This is one small glass. Its step scatters from glass to glass by 0.6 to 1.2 V, depending on the layer, so only the mean of many is a prediction. A state's shares are as the DFT code divides it among the atoms, and another division would give other shares.", "zero_of_the_shifts": "The blank only adds HfO₂ to HfO₂, which should shift nothing, yet its vacuum step lies 0.41 ± 0.05 V from that of the stack with no layer, for an unknown cause. So the zero of these shifts is unsure by about that much, and those from the blank were mostly more negative than the measured ones. This layer's mean shift is negative from the blank and positive from the stack with no layer, so the calculation doesn't show which way it moves a threshold.", "threshold_shift_of_all_cells_V": {"mean": -0.198, "standard_error": 0.073, "cells": 126, "mean_from_the_stack_with_no_layer": 0.211}, "r2SCAN": {"vacuum_step_hafnia_less_silica_eV": -1.474, "slab_gap_eV": 2.901, "highest_filled_state_shares": {"Si": 0.0, "O": 0.96, "Hf": 0.04, "Ti": 0.0}, "lowest_empty_state_shares": {"Si": 0.0, "O": 0.19, "Hf": 0.04, "Ti": 0.77}, "threshold_shift_V": 0.159, "largest_force_left_eV_per_angstrom": 0.204, "dopants": {"Ti": {"effective_coordination_number": 4.42, "oxygen_bond_angstrom": 1.87, "share_of_its_oxygens_on_Si": 0.22, "share_of_its_oxygens_on_Hf": 0.57}}, "Si_O_Si_bridges": 44, "oxygens_on_one_Si": 8, "O_O_bonds": 0}, "structure_from_the_learned_potentials": {"cell_angstrom": [10.5, 10.5, 30.0], "elements": "Si Si Si Si O Si O O O O O O O O Si O Si O O O O Si Si O Si O Si Si O Si O Si O O Si O O Si Si O Si O O O Si O Si O O O O O O O O Si O O O Si O O O O O O Si O O O Si O O O O Hf Hf Hf O O Hf O Hf O Hf O O Hf O O Hf Hf O O Hf Hf O O Hf Hf O O O O Hf O O Hf O Hf O O Hf O O O O O O O Hf O O O O Hf Hf O O O O O Hf Hf O O O O O O O O Hf Hf O O Ti O O O O O O Ti Ti Ti Ti Ti O O O Ti O O Ti Ti O O O O O O Ti O Ti O O O Ti O", "tags": "101101010100101010011001100100000010100100011100110111110010110101011110122222222111122111122121111111221112212121212212111211212211122212122222111111111111111111111111111111111111", "positions_angstrom": [[5.075, 1.37, 11.052], [0.029, 0.477, 6.233], [2.578, 2.108, 12.492], [1.263, 1.14, 9.87], [0.359, 4.674, 5.594], [9.376, 2.589, 10.915], [9.82, 3.483, 7.616], [9.111, 1.15, 11.623], [0.684, 6.24, 7.804], [6.643, 1.145, 11.237], [0.181, 1.954, 5.582], [3.672, 9.9, 7.885], [10.283, 7.408, 10.198], [10.15, 7.222, 5.605], [4.492, 3.984, 9.459], [7.643, 7.976, 5.683], [10.355, 6.099, 9.206], [6.54, 6.491, 7.481], [8.519, 3.264, 5.313], [4.636, 0.081, 10.16], [10.463, 8.594, 12.621], [5.299, 6.483, 8.493], [2.772, 0.63, 7.284], [4.967, 7.651, 11.978], [7.915, 0.161, 11.187], [7.267, 3.893, 7.535], [9.726, 9.904, 8.754], [3.352, 7.659, 11.708], [4.418, 3.445, 7.984], [9.18, 8.419, 6.109], [9.658, 9.838, 5.434], [4.358, 3.107, 6.414], [4.987, 6.878, 5.402], [2.139, 1.494, 8.512], [2.048, 4.82, 10.954], [1.559, 10.446, 6.442], [7.052, 7.502, 14.133], [0.732, 6.16, 6.174], [6.57, 6.749, 5.892], [5.223, 8.046, 9.052], [3.713, 6.039, 6.065], [9.44, 8.628, 7.728], [3.912, 6.239, 7.669], [5.058, 2.814, 10.353], [4.149, 9.257, 9.337], [7.352, 1.738, 14.809], [8.556, 4.02, 8.49], [9.779, 0.637, 7.678], [5.078, 3.573, 15.94], [9.031, 6.305, 15.735], [2.232, 6.563, 5.672], [0.228, 2.361, 10.059], [5.412, 5.332, 9.615], [7.465, 9.551, 12.27], [8.313, 3.106, 9.793], [9.807, 7.35, 11.775], [7.074, 5.351, 5.242], [8.817, 5.601, 8.813], [9.323, 3.667, 12.087], [9.993, 3.36, 6.005], [0.615, 5.054, 10.212], [1.998, 1.095, 11.324], [3.708, 4.437, 5.717], [0.579, 10.162, 9.62], [3.584, 1.677, 6.325], [2.699, 6.18, 11.537], [7.146, 3.866, 5.911], [2.969, 4.319, 9.755], [3.076, 8.531, 10.339], [8.42, 10.009, 9.761], [1.179, 8.635, 13.739], [5.812, 2.971, 5.68], [7.862, 3.821, 16.896], [0.788, 6.625, 24.705], [7.791, 6.625, 24.698], [4.291, 0.006, 23.227], [6.04, 2.671, 24.328], [7.79, 0.008, 23.229], [6.04, 4.141, 22.935], [9.542, 6.67, 22.742], [9.539, 2.67, 24.334], [8.185, 7.098, 11.641], [3.99, 2.938, 17.819], [7.287, 2.692, 20.237], [0.974, 9.257, 18.904], [6.041, 6.669, 22.742], [9.541, 4.141, 22.944], [1.741, 6.744, 16.857], [10.055, 2.52, 18.954], [7.982, 8.124, 17.256], [0.755, 4.32, 18.932], [7.791, 5.256, 23.225], [7.786, 3.818, 24.755], [0.712, 5.272, 20.977], [0.79, 5.258, 23.23], [6.0, 1.104, 20.46], [4.661, 2.691, 20.728], [5.156, 8.129, 17.332], [8.0, 5.722, 17.414], [2.807, 1.473, 20.631], [9.48, 5.434, 18.871], [6.163, 6.028, 16.422], [2.537, 1.422, 22.745], [2.539, 9.394, 22.944], [9.397, 1.399, 20.605], [4.776, 1.288, 18.521], [1.365, 10.079, 14.436], [0.788, 0.008, 23.231], [6.042, 1.418, 22.745], [5.97, 4.353, 20.471], [2.536, 6.672, 22.747], [4.937, 4.465, 18.683], [4.29, 5.257, 23.226], [6.685, 6.079, 19.025], [4.292, 6.623, 24.7], [3.625, 5.868, 17.036], [9.539, 9.393, 22.939], [4.291, 3.816, 24.753], [4.292, 0.17, 21.146], [6.041, 9.39, 22.938], [4.164, 9.742, 18.086], [7.826, 0.25, 21.089], [7.838, 5.309, 21.157], [0.79, 1.376, 24.706], [10.252, 6.104, 12.702], [9.387, 6.478, 20.632], [2.54, 2.67, 24.331], [3.423, 0.06, 16.408], [7.789, 9.067, 24.755], [0.787, 9.068, 24.756], [2.518, 2.55, 16.53], [2.367, 2.988, 19.237], [2.626, 6.648, 20.605], [2.539, 7.92, 24.332], [4.291, 9.065, 24.754], [0.79, 3.818, 24.758], [0.8, 0.801, 21.032], [7.79, 1.375, 24.704], [4.24, 5.36, 21.142], [4.289, 1.374, 24.7], [2.54, 4.143, 22.942], [9.539, 1.421, 22.748], [6.04, 7.919, 24.328], [9.539, 7.919, 24.328], [0.933, 4.748, 16.938], [7.425, 4.5, 14.106], [9.54, 7.984, 16.01], [4.17, 1.654, 12.397], [4.472, 7.032, 14.76], [9.617, 10.4, 19.153], [6.257, 9.889, 19.088], [0.08, 7.811, 17.593], [4.132, 7.524, 19.577], [5.903, 7.778, 15.56], [6.919, 3.39, 15.403], [7.65, 0.06, 15.436], [4.331, 5.334, 15.461], [1.395, 3.616, 15.358], [1.947, 5.95, 18.856], [8.214, 0.472, 17.179], [0.886, 7.647, 15.083], [6.763, 7.891, 12.434], [2.67, 4.887, 14.858], [2.558, 8.288, 12.976], [1.906, 0.747, 15.724], [5.044, 6.512, 18.32], [6.125, 9.662, 15.466], [2.09, 2.073, 14.06], [1.032, 7.983, 20.447], [2.137, 3.64, 12.072], [10.379, 4.078, 14.523], [9.038, 9.438, 15.026], [9.904, 1.297, 17.445], [0.1, 2.088, 16.04], [7.948, 9.314, 18.73], [0.774, 0.06, 17.194], [8.544, 8.116, 19.938], [2.589, 10.426, 19.281], [9.203, 4.802, 13.453], [2.488, 8.42, 17.72]]}, "structure_after_r2SCAN": {"cell_angstrom": [10.5, 10.5, 30.0], "elements": "Si Si Si Si O Si O O O O O O O O Si O Si O O O O Si Si O Si O Si Si O Si O Si O O Si O O Si Si O Si O O O Si O Si O O O O O O O O Si O O O Si O O O O O O Si O O O Si O O O O Hf Hf Hf O O Hf O Hf O Hf O O Hf O O Hf Hf O O Hf Hf O O Hf Hf O O O O Hf O O Hf O Hf O O Hf O O O O O O O Hf O O O O Hf Hf O O O O O Hf Hf O O O O O O O O Hf Hf O O Ti O O O O O O Ti Ti Ti Ti Ti O O O Ti O O Ti Ti O O O O O O Ti O Ti O O O Ti O", "tags": "101101010100101010011001100100000010100100011100110111110010110101011110122222222111122111122121111111221112212121212212111211212211122212122222111111111111111111111111111111111111", "positions_angstrom": [[5.104, 1.335, 11.012], [0.029, 0.477, 6.233], [2.626, 2.048, 12.4], [1.255, 1.13, 9.844], [0.359, 4.674, 5.594], [9.367, 2.632, 10.898], [9.82, 3.483, 7.616], [9.13, 1.242, 11.706], [0.684, 6.24, 7.804], [6.663, 1.084, 11.195], [0.181, 1.954, 5.582], [3.672, 9.9, 7.885], [10.318, 7.405, 10.098], [10.15, 7.222, 5.605], [4.512, 3.978, 9.452], [7.643, 7.976, 5.683], [10.37, 6.064, 9.186], [6.54, 6.491, 7.481], [8.519, 3.264, 5.313], [4.638, 0.032, 10.165], [10.505, 8.609, 12.385], [5.299, 6.483, 8.493], [2.772, 0.63, 7.284], [4.976, 7.736, 11.857], [7.989, 0.193, 11.285], [7.267, 3.893, 7.535], [9.726, 9.904, 8.754], [3.36, 7.646, 11.616], [4.418, 3.445, 7.984], [9.18, 8.419, 6.109], [9.658, 9.838, 5.434], [4.358, 3.107, 6.414], [4.987, 6.878, 5.402], [2.139, 1.494, 8.512], [2.075, 4.798, 10.925], [1.559, 10.446, 6.442], [7.185, 7.089, 13.78], [0.732, 6.16, 6.174], [6.57, 6.749, 5.892], [5.243, 8.049, 9.028], [3.713, 6.039, 6.065], [9.44, 8.628, 7.728], [3.912, 6.239, 7.669], [5.068, 2.788, 10.333], [4.15, 9.234, 9.307], [7.278, 1.409, 14.504], [8.556, 4.02, 8.49], [9.779, 0.637, 7.678], [4.975, 3.222, 15.671], [9.03, 5.794, 15.366], [2.232, 6.563, 5.672], [0.239, 2.36, 10.083], [5.422, 5.33, 9.616], [7.59, 9.697, 12.537], [8.304, 3.037, 9.734], [9.675, 7.454, 11.593], [7.074, 5.351, 5.242], [8.817, 5.601, 8.813], [9.194, 3.814, 11.944], [9.993, 3.36, 6.005], [0.626, 5.046, 10.226], [2.054, 1.043, 11.252], [3.708, 4.437, 5.717], [0.592, 10.151, 9.594], [3.584, 1.677, 6.325], [2.736, 6.145, 11.534], [7.146, 3.866, 5.911], [2.984, 4.324, 9.716], [3.039, 8.471, 10.234], [8.49, 10.021, 9.862], [1.16, 8.549, 13.549], [5.812, 2.971, 5.68], [7.811, 3.412, 16.64], [0.788, 6.256, 24.341], [7.791, 6.256, 24.334], [4.291, -0.363, 22.863], [6.04, 2.302, 23.964], [7.79, -0.361, 22.865], [6.04, 3.772, 22.571], [9.542, 6.301, 22.378], [9.539, 2.301, 23.97], [8.071, 7.508, 11.237], [3.956, 2.575, 17.631], [7.316, 2.315, 19.884], [0.883, 8.84, 18.509], [6.042, 6.3, 22.378], [9.541, 3.773, 22.58], [1.748, 6.283, 16.478], [10.013, 2.15, 18.623], [7.906, 7.667, 16.783], [0.726, 3.937, 18.692], [7.791, 4.887, 22.86], [7.786, 3.449, 24.391], [0.717, 4.88, 20.636], [0.791, 4.889, 22.866], [5.994, 0.74, 20.118], [4.694, 2.349, 20.355], [5.18, 7.785, 16.963], [8.039, 5.31, 17.123], [2.768, 1.023, 20.276], [9.472, 5.062, 18.586], [6.176, 5.619, 16.168], [2.537, 1.053, 22.381], [2.539, 9.025, 22.58], [9.356, 1.009, 20.245], [4.661, 0.864, 18.283], [1.281, 9.975, 14.262], [0.788, -0.361, 22.866], [6.042, 1.049, 22.38], [6.016, 3.993, 20.136], [2.536, 6.304, 22.382], [4.943, 4.136, 18.357], [4.29, 4.888, 22.862], [6.712, 5.704, 18.712], [4.292, 6.254, 24.336], [3.681, 5.634, 16.757], [9.539, 9.024, 22.574], [4.291, 3.447, 24.389], [4.304, -0.22, 20.789], [6.041, 9.022, 22.574], [4.111, 9.284, 17.843], [7.805, -0.129, 20.754], [7.858, 4.964, 20.808], [0.79, 1.007, 24.341], [9.798, 6.231, 12.626], [9.419, 6.192, 20.278], [2.54, 2.301, 23.966], [3.438, -0.284, 16.17], [7.789, 8.698, 24.391], [0.787, 8.699, 24.392], [2.466, 2.276, 16.368], [2.336, 2.602, 19.011], [2.645, 6.287, 20.23], [2.539, 7.552, 23.968], [4.291, 8.696, 24.39], [0.79, 3.449, 24.394], [0.768, 0.392, 20.68], [7.79, 1.006, 24.34], [4.239, 5.04, 20.76], [4.289, 1.005, 24.335], [2.54, 3.774, 22.577], [9.54, 1.052, 22.384], [6.041, 7.55, 23.964], [9.539, 7.55, 23.964], [0.773, 4.409, 16.698], [7.273, 4.18, 13.917], [9.542, 7.543, 15.59], [4.217, 1.616, 12.367], [4.622, 6.603, 14.411], [9.53, 10.038, 18.752], [6.271, 9.533, 18.698], [0.008, 7.396, 17.192], [4.103, 7.266, 19.204], [6.028, 7.341, 15.279], [6.814, 3.018, 15.166], [7.667, -0.333, 14.841], [4.282, 4.98, 15.182], [1.235, 3.323, 15.138], [1.995, 5.515, 18.513], [8.205, 0.016, 16.687], [0.883, 7.402, 14.746], [6.747, 8.002, 12.326], [2.493, 4.813, 14.812], [2.602, 8.298, 12.876], [1.97, 0.513, 15.568], [5.092, 6.175, 18.004], [6.182, 9.226, 14.972], [2.108, 1.934, 13.936], [0.902, 7.521, 20.042], [2.2, 3.593, 12.021], [10.417, 3.91, 14.147], [9.147, 9.053, 14.714], [9.809, 0.95, 17.094], [0.011, 1.847, 15.742], [7.912, 8.942, 18.227], [0.78, -0.175, 16.948], [8.534, 7.741, 19.442], [2.518, 9.93, 19.013], [9.022, 4.798, 13.44], [2.404, 8.029, 17.352]]}, "run_times": ["melt and quench of 2 cells with the learned potential PET-MAD, 64 runs (180 atoms): 2,387 to 5,662 s each on 4 vCPUs (AMD EPYC, Intel Xeon).", "r²SCAN relaxation, 128 runs (180 atoms): 97 to 650 s each on 16 vCPUs (AMD EPYC, Intel Xeon).", "HSE06 single point, 4 runs (180 atoms): 464 to 600 s each on 16 vCPUs (AMD EPYC)."]}